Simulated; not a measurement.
{"formula": "Y3CuSiSe7", "space_group": "P6_3", "property": "effective masses", "method": {"name": "r²SCAN without spin–orbit coupling or phonons, as the bare bands' conductivity masses, averaged over each edge's carriers at 300 K", "program": "The DFT code and BoltzTraP2 26.3.1", "known_error": "In our tests against HSE06 with spin–orbit coupling, r²SCAN's mean masses were 8% off for the electrons of 12 semiconductors and 13% off for the holes of nine, which were mostly too light."}, "notes": ["A carrier's mass is the harmonic mean over directions.", "The distance to the next band is the least at one k-point, among the states within 0.1 eV of the edge.", "Coordinates of k are in the reciprocal axes of the conventional cell.", "The remaining notes are on the crystal's structure and ground state.", "r²SCAN puts Cu's and Ag's filled d levels too high, so such a compound's gap is typically 0.6 to 1.1 eV too narrow, and can close."], "values": {"electron_mass_mₑ": 0.79, "electron_masses_by_direction_mₑ": {"in the ab plane": 0.79, "along c": 0.8}, "electron_density_of_states_mass_mₑ": 1.2, "effective_density_of_conduction_states_at_300_K_per_cm3": 3.1e+19, "conduction_bottom_at": "K", "distance_to_the_next_conduction_band_eV": 0.41, "hole_mass_mₑ": 1.1, "hole_masses_by_direction_mₑ": {"in the ab plane": 0.81, "along c": 3.9}, "hole_density_of_states_mass_mₑ": 1.9, "effective_density_of_valence_states_at_300_K_per_cm3": 6.7e+19, "valence_top_at": "near k = (0, 0, 0.29)", "distance_to_the_next_valence_band_eV": 0.0}, "structure": {"cell": {"a": 10.311, "c": 6.033}, "sites": [["Y", "6c", 0.1344, 0.3565, 0], ["Cu", "2a", 0, 0, 0.4474], ["Si", "2b", "1/3", "2/3", 0.5906], ["Se", "2b", "1/3", "2/3", 0.2169], ["Se", "6c", 0.1002, 0.26, 0.4642], ["Se", "6c", 0.1013, 0.5784, 0.7429]], "relaxed_in": "r²SCAN", "starting_structure": "a calculated one from the Materials Project"}, "ground_state": {"method": "r²SCAN", "program": "dft", "energy_above_hull_meV_per_atom": 0, "magnetic_order": "none"}, "run_times": {"this_property": ["r²SCAN single point with band energies, 6 runs (24 atoms, 36 k-points): from 20 s (bands at 15 k-points) to 2.6 min (bands at 320 k-points) on 16 vCPUs (AMD EPYC), summing to 8.7 min.", "r²SCAN single point with band energies (24 atoms, 36 k-points, bands at 1 k-point): 33 s on 4 vCPUs (AMD EPYC).", "BoltzTraP2, band interpolation and Boltzmann transport (24 atoms, 6 bands, 291 irreducible k-points): 10 s on 4 vCPUs (AMD EPYC).", "Together these used 2.4 vCPU-hours."]}}